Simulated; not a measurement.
{"formula": "LaGaO3", "space_group": "Pnma", "property": "the electronic and static permittivities, Born charges and optical vibrations at Γ", "method": {"name": "the dielectric response, starting from the crystal as relaxed in revPBE", "program": "our DFT code", "run_in": "revPBE", "as_run": ["Our DFT code calculated the response to a field and the vibrations at Γ by perturbation theory in revPBE, for the relaxed crystal."], "by_quantity": ["birefringence: revPBE, of the electrons alone, at long wavelengths; in size", "refractive index: revPBE, of the electrons alone, at long wavelengths"], "in_general": "Perturbation theory gives the electronic permittivity and, except in most magnets, the Born charges. Where it can't take the ground state's functional, another stands in. Harmonic vibrations give the ions' part. Against measurements, r²SCAN's electronic permittivity was typically 5% off (HSE06's 2%), at worst 31% high or 66% low, and the top frequency 3%. Across 120 crystals, r²SCAN's static permittivity was typically 4% off below 20, and 21% above. Our DFT code gives the electrons' response and force constants. A repeat uses VASP. Our own scripts take slopes where runs give only forces or Berry phases, impose symmetry and sum rules, find the modes, and apply Gonze and Lee's formulas."}, "notes": ["Our DFT code calculated the response to a field and the vibrations at Γ by perturbation theory in revPBE, for the relaxed crystal."], "values": {"electronic_permittivity": 5.07, "static_permittivity": 31.4, "refractive_index": 2.251, "birefringence": 0.028, "lowest_optical_vibration_at_Γ_in_cm⁻¹": 80, "highest_vibration_at_Γ_without_the_longitudinal_shift_in_cm⁻¹": 620, "highest_vibration_at_Γ_with_the_longitudinal_shift_in_cm⁻¹": 620}, "structure": {"cell": {"a": 5.635, "b": 7.933, "c": 5.588}, "sites": [["La", "4c", 0.0359, 0.25, 0.4916], ["Ga", "4a", 0, 0, 0], ["O", "4c", -0.0171, 0.25, 0.9216], ["O", "8d", 0.2138, 0.5422, 0.7151]], "relaxed_in": "revPBE", "starting_structure": "a measured one from the Crystallography Open Database"}, "notes_on_the_results": {"notes": ["Electronic permittivity ε∞, with the ions held: 5.04 along a, 5.02 along b and 5.14 along c, with a mean of 5.07. Well below the gap and above the vibrations, the mean gives a refractive index of 2.251, and the birefringence is 0.028.", "Born charges in e, as means over directions: La +4.28, Ga +3.42, O1 −2.58 (principal values −2.81, −2.77 and −2.16), O2 −2.56 (principal values −2.87, −2.48 and −2.34).", "Static permittivity, with the ions free and the cell held: 33.1 along a, 30.7 along b and 30.3 along c, with a mean of 31.4. Of the 26.3 that the ions add to the mean, 3.57 comes from the vibration at 234 cm⁻¹ (kinetic energy 64% O and 35% Ga), 3.52 from that at 146 cm⁻¹ (44% La, 33% Ga and 23% O) and 3.06 from that at 228 cm⁻¹ (56% Ga and 44% O). The lowest vibration that adds 0.1 or more is at 103 cm⁻¹ (79% La and 20% Ga), and adds 0.17. The polar vibrations' mean frequency, weighted by what each adds and taken over inverse squares, is 182 cm⁻¹.", "Optical vibrations at Γ, without the longitudinal shift, run from 80 to 620 cm⁻¹, and number 57. The lowest one's kinetic energy is 92% La, and the highest one's 100% O. With the field that a long polar wave brings, the polar vibrations reach 583 cm⁻¹ at most, so the highest frequency is still the 620 of one that isn't polar."]}, "run_times": {"this_calculation": ["Our DFT code, revPBE DFPT Γ-point phonons, permittivity and Born charges with their ground state (20 atoms, 36 k-points, 144-point k-mesh for the field's response in a reduced basis): 3.7 min on 16 vCPUs (Intel Xeon)."]}}